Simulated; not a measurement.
{"formula": "NaLi5Cl6", "space_group": "C2/m", "property": "Bader charges", "method": {"name": "r²SCAN, with Bader's analysis of the density", "program": "our DFT code", "known_error": "In our tests on over 100 crystals, our DFT code's and VASP's mean charges of an element differed by 0.01 e in the median, and by about 0.3 e at most, in perchlorates, where our DFT code's match a calculation with all the electrons."}, "notes": ["A Bader charge is not an oxidation state: in a salt it's usually smaller, and in an alloy it also counts how the atoms share the space.", "Our own script averages the atoms' charges, and gives any maximum of the density on a bond between two like atoms of a non-metal or metalloid to those atoms.", "The remaining notes are on the crystal's structure and ground state.", "The gap of a halide in r²SCAN is typically 25 to 35% too narrow, by our tests."], "values": {"mean_charges_e": {"Na": 0.87, "Li": 0.92, "Cl": -0.91}, "mean_basin_volumes_Å3": {"Na": 8.3, "Li": 3.7, "Cl": 30.8}}, "structure": {"cell": {"a": 6.378, "b": 11.065, "c": 6.368, "beta": 109.44}, "sites": [["Na", "2a", 0, 0, 0], ["Li", "2d", 0, 0.5, 0.5], ["Li", "4g", 0, 0.3322, 0], ["Li", "4h", 0, 0.1683, 0.5], ["Cl", "4i", 0.2588, 0, 0.7383], ["Cl", "8j", 0.241, 0.3267, 0.7458]], "relaxed_in": "r²SCAN", "starting_structure": "a calculated one from the Alexandria database"}, "ground_state": {"method": "r²SCAN", "program": "our DFT code", "energy_above_hull_meV_per_atom": 11, "magnetic_order": "none"}, "run_times": {"this_property": ["Our DFT code, r²SCAN single point with Bader charges (12 atoms, 192 k-points): 30 s on 4 vCPUs (Intel Xeon)."]}}